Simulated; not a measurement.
{"formula": "Zr3NiRhCuAl3", "space_group": "P-6", "property": "electric field gradients and quadrupole couplings", "method": {"name": "r²SCAN", "program": "our DFT code", "known_error": "In our tests on 74 crystals, 83 quadrupole couplings of various elements lay typically 10% from the measured ones, and within 25% four times in five, though small ones can be far off."}, "notes": ["The gradients are for atoms at rest. Vzz is the tensor's principal value of largest size. A coupling is the size of eQVzz/h, for the isotope's tabulated quadrupole moment Q (Stone, IAEA, INDC(NDS)-0833, 2021).", "The gradient at Ni is less sure than the known error says. In our repeats of gradients over 0.3 × 10²¹ V/m² that passed our other checks, our DFT code's and VASP's sizes differed by over a quarter at 17 of 48 sites of Ni and 12 of 44 of Ir, against 4% of all others."], "caution": "Some of these results are doubtful; see the notes after them.", "values": {"sites": {"Zr": {"Vzz_1e21_V_per_m2": 3.48, "asymmetry": 0.12, "isotope": "91Zr", "quadrupole_coupling_size_MHz": 14.8, "highest_NQR_line_MHz": 4.43}, "Ni": {"Vzz_1e21_V_per_m2": 2.5, "asymmetry": 0.0, "isotope": "61Ni", "quadrupole_coupling_size_MHz": 9.78, "highest_NQR_line_MHz": 4.89}, "Rh": {"Vzz_1e21_V_per_m2": 19.5, "asymmetry": 0.0}, "Cu": {"Vzz_1e21_V_per_m2": 1.79, "asymmetry": 0.0, "Vzz_axis": "along c", "isotope": "63Cu", "quadrupole_coupling_size_MHz": 9.52, "highest_NQR_line_MHz": 4.76}, "Al": {"Vzz_1e21_V_per_m2": -0.81, "asymmetry": 0.8, "isotope": "27Al", "quadrupole_coupling_size_MHz": 2.88, "highest_NQR_line_MHz": 0.787}}}, "structure": {"cell": {"a": 6.982, "c": 3.524}, "sites": [["Zr", "3j", 0.0042, 0.4062, 0], ["Ni", "1a", 0, 0, 0], ["Rh", "1d", "1/3", "2/3", 0.5], ["Cu", "1f", "2/3", "1/3", 0.5], ["Al", "3k", 0.2466, 0.2425, 0.5]], "relaxed_in": "r²SCAN", "starting_structure": "a calculated one from the Open Quantum Materials Database"}, "ground_state": {"method": "r²SCAN", "program": "our DFT code", "energy_above_hull_meV_per_atom": 2, "magnetic_order": "none"}, "notes_on_the_results": {"notes": ["By Löwdin's projections, Cu's d orbitals hold 9.63 electrons, and dxy + dx²−y² − (dxz + dyz)/2 − dz² is −0.01, with z along the axis of Vzz. These counts move charge from anions to cations, so they compare only between sites with like neighbours, and to about 0.03 electron. A positive imbalance makes Vzz more positive, but uneven p orbitals, which aren't counted, often outweigh it.", "At Zr, Ni, Rh and Al, a coarser mesh of k-points may change the gradient by up to a quarter, or by 0.04 × 10²¹ V/m² where it is small.", "Where the asymmetry is near 1, Vzz's sign and axis say little."]}, "run_times": {"this_property": ["Our DFT code, r²SCAN single point with electric field gradients, 2 runs (9 atoms): 15 s (1,458 k-points) and 28 s (3,312 k-points) on 16 vCPUs (AMD EPYC).", "Our DFT code, r²SCAN single point (9 atoms, 686 k-points): 31 s on 4 vCPUs (AMD EPYC).", "Together these used 14 vCPU-minutes."]}}